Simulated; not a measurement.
{"formula": "VRu3Ga2", "space_group": "P4/mmm", "property": "magnetic ground state among collinear orders", "method": {"name": "r²SCAN", "program": "dft", "known_error": "On metals of V to Ni other than oxides and halides in our tests, it told rightly whether a magnet has a net moment or is an antiferromagnet in 82 of 96, made strong magnets' net moments 14% too large on average, and gave moments to 13 of 22 that have no magnetic order. Its competing phases and elements may have used any of our builds. Put on one zero, their energies agreed within 0.13 meV per atom in nine of ten, but about one magnetic run in fifty ended in another state."}, "structure": {"cell": {"a": 3.005, "c": 8.922}, "sites": [["V", "1a", 0, 0, 0], ["Ru", "1d", 0.5, 0.5, 0.5], ["Ru", "2h", 0.5, 0.5, 0.1613], ["Ga", "2g", 0, 0, 0.336]], "relaxed_in": "r²SCAN", "starting_structure": "a calculated one from the Alexandria database"}, "values": {"magnetic_order": "none", "kind_of_order_is_decided_in_this_method": true, "net_moment_μB_per_formula_unit": 0.0}, "ground_state": {"method": "r²SCAN", "program": "dft", "energy_above_hull_meV_per_atom": 46}, "notes_on_the_results": {"notes": ["No lower state came from starting with parallel or opposed spins."]}}